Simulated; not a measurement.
{"material": "amorphous Hf₄₈Ti₁₉Ta₁₈Si₁₅ oxide", "family": "amorphous high-κ oxides", "design": {"base": "Hf", "second": "Si", "second_percent": 15, "third": "Ti", "third_percent": 19, "fourth": "Ta", "fourth_percent": 18, "nitrogen": 0}, "nominal_atomic_percent": {"Hf": 15.53, "O": 67.64, "Si": 4.85, "Ta": 5.83, "Ti": 6.15}, "method": "One cell of this glass, which learned potentials quenched from the melt and DFT then relaxed. One cell's values scatter about the glass's. Springs kept the hot anions from pairing. So fast a quench leaves more disorder than a real glass has, and the composition may really crystallise or unmix. VASP then calculated the cells in r²SCAN+rVV10 at one k-point, without spin. A cell counts as relaxed if no force is over 0.15 eV/Å. A learned potential proposes how the ions follow a strain or a field, and directions in which it slides are pinned. That can leave one cell's modulus a fifth too high. The moduli are Voigt's averages, an upper bound. Neighbours are counted within 1.32 times the cation's usual distance to its three nearest anions, and their means are over the cations. The mean bond length averages each kind of bond's median. The formation energy is from the elements' crystals and molecules, whose runs had their own cutoff and k-meshes, with no correction. The electrons' responses are plain r²SCAN's. The spectrum is of independent electrons on a finer mesh, with the empty bands raised by HSE06's shift. Tauc's line is fitted where α is 30,000 to 200,000 per cm, and no gap is given where it ends well below the cells' lowest transitions. The index is at 633 nm, from ε∞ in a finite field, with that spectrum's dispersion.", "check_against_measurements": {"summary": "Against measurements on dense films and bulk glasses of oxides and oxynitrides, this method's mean error, and its root-mean-square error in a change, were: density 1% low and 5% (45 cases); Young's modulus 18% low and 21% (29 cases); index 1% high and 3% (34 cases); dielectric constant κ 3% low and 37% (76 cases); Tauc gap 13% low and 23% (31 cases, and 1 with no value). Over amorphous materials of all sorts, they were 1% high and 2% for 50 bond lengths, and 1% high and 13% for 53 coordination numbers. No formation energy or thermal conductivity was compared.", "properties": {"density": {"bar": "met", "least_change_taken_as_resolved": "12%"}, "Young's modulus": {"bar": "missed, with an error in a change of 21% (23% among films), against a bar of 11% and 64% for predicting no change", "least_change_taken_as_resolved": "26%"}, "refractive index": {"bar": "missed, with an error in a change of 4.1% among films, against a bar of 3.5% and 19% for predicting no change", "least_change_taken_as_resolved": "7%"}, "dielectric constant κ": {"bar": "missed, with an error in a change of 37% (45% among films), against a bar of 15% and 90% for predicting no change", "least_change_taken_as_resolved": "57%"}, "Tauc gap": {"bar": "missed, with an error in a change of 23%, against a bar of 9% and 39% for predicting no change", "least_change_taken_as_resolved": "26%"}, "mean bond length": {"bar": "missed, with an error in a change of 2.7% among films, against a bar of 2% and 22% for predicting no change", "least_change_taken_as_resolved": "4%"}, "mean coordination number": {"bar": "missed, with an error in a change of 13% (15% among films), against a bar of 10% and 69% for predicting no change", "least_change_taken_as_resolved": "17%"}}}, "atoms_in_the_cell": {"Hf": 16, "O": 69, "Si": 4, "Ta": 6, "Ti": 7}, "density_g_per_cm3": 7.583, "youngs_modulus_gpa": 155.366, "mean_coordination": 6.152, "mean_bond_length_angstrom": 2.038, "formation_energy_ev_per_atom": -3.415, "bulk_modulus_gpa": 132.236, "shear_modulus_gpa": 59.565, "failures": [], "structure_from_the_learned_potential": {"cubic_cell_side_angstrom": 10.66, "positions_angstrom": {"Hf": [[9.367, 7.248, 6.682], [0.897, 5.906, 0.704], [6.508, 3.645, 10.375], [4.453, 7.298, 4.974], [4.234, 10.092, 0.645], [8.237, 2.221, 4.176], [9.541, 7.253, 3.219], [4.817, 3.591, 5.215], [9.815, 1.407, 6.732], [7.058, 0.711, 8.959], [1.421, 7.842, 8.638], [1.608, 5.973, 5.528], [4.708, 8.854, 7.682], [0.822, 3.26, 3.129], [9.494, 9.164, 9.54], [2.141, 8.293, 2.713]], "O": [[6.897, 4.464, 1.71], [8.451, 8.38, 5.287], [8.223, 0.566, 5.538], [0.096, 9.056, 3.129], [5.9, 4.177, 6.761], [0.124, 10.403, 5.673], [7.137, 5.213, 9.067], [2.24, 9.67, 1.206], [0.144, 1.968, 10.476], [4.179, 8.72, 3.193], [9.821, 10.282, 0.691], [8.232, 7.601, 8.686], [2.424, 2.733, 4.486], [7.665, 9.806, 10.185], [4.01, 9.739, 5.688], [3.331, 0.131, 7.75], [6.934, 1.62, 2.631], [9.052, 0.38, 8.313], [5.761, 6.553, 3.286], [7.529, 1.507, 0.213], [6.858, 3.867, 4.381], [0.933, 1.193, 2.318], [0.777, 4.802, 4.258], [3.712, 7.289, 6.894], [9.018, 0.48, 2.995], [2.457, 7.502, 4.527], [2.562, 3.182, 8.965], [4.904, 4.067, 3.123], [0.871, 9.992, 9.447], [5.535, 2.341, 8.855], [4.931, 5.159, 10.451], [10.481, 3.085, 7.982], [3.745, 2.5, 6.727], [7.92, 2.813, 8.794], [0.149, 7.622, 10.217], [5.084, 2.6, 0.721], [9.579, 5.911, 1.444], [9.317, 3.463, 2.769], [2.261, 5.98, 9.492], [5.09, 0.009, 9.588], [8.081, 5.707, 3.243], [1.792, 8.769, 6.853], [0.04, 4.702, 9.803], [2.76, 6.854, 1.172], [4.831, 8.099, 0.738], [2.157, 10.382, 4.158], [7.101, 6.991, 0.417], [0.712, 6.229, 7.442], [10.279, 8.61, 7.792], [0.751, 6.87, 2.5], [1.363, 4.159, 1.508], [8.422, 5.552, 6.711], [3.778, 5.351, 5.142], [6.24, 9.963, 4.184], [1.768, 4.157, 6.618], [4.154, 0.675, 2.272], [2.858, 0.975, 10.403], [1.373, 1.508, 6.695], [4.946, 1.667, 4.424], [10.322, 1.995, 4.586], [8.473, 2.876, 6.186], [6.184, 9.881, 1.557], [6.43, 10.189, 7.396], [5.574, 7.396, 8.989], [8.578, 3.896, 0.328], [8.129, 8.538, 2.304], [10.484, 6.97, 5.043], [3.289, 8.426, 9.325], [5.954, 8.093, 6.121]], "Si": [[7.041, 6.803, 9.434], [6.42, 5.005, 3.215], [8.61, 4.664, 1.844], [2.264, 2.724, 6.078]], "Ta": [[2.146, 10.342, 6.139], [0.143, 0.156, 3.759], [7.904, 0.079, 1.397], [1.019, 0.376, 0.336], [3.978, 6.717, 10.298], [3.76, 1.679, 8.8]], "Ti": [[4.525, 10.486, 4.003], [7.565, 4.138, 7.301], [5.195, 2.274, 2.454], [6.43, 7.914, 1.857], [9.677, 3.117, 9.69], [7.169, 9.616, 5.678], [1.288, 4.421, 8.455]]}}, "structure_relaxed_by_dft": {"cubic_cell_side_angstrom": 10.635, "positions_angstrom": {"Hf": [[9.354, 7.231, 6.671], [0.882, 5.899, 0.708], [6.502, 3.625, 10.348], [4.446, 7.315, 4.979], [4.213, 10.05, 0.62], [8.211, 2.217, 4.166], [9.52, 7.25, 3.229], [4.787, 3.59, 5.197], [9.794, 1.405, 6.712], [7.052, 0.701, 8.942], [1.423, 7.839, 8.622], [1.617, 5.974, 5.526], [4.71, 8.852, 7.68], [0.812, 3.26, 3.13], [9.473, 9.142, 9.52], [2.14, 8.254, 2.692]], "O": [[6.868, 4.447, 1.702], [8.438, 8.341, 5.24], [8.217, 0.554, 5.514], [0.097, 9.035, 3.115], [5.874, 4.156, 6.748], [0.133, 10.377, 5.66], [7.143, 5.187, 9.051], [2.225, 9.646, 1.203], [0.149, 1.976, 10.427], [4.171, 8.708, 3.167], [9.805, 10.276, 0.686], [8.225, 7.578, 8.667], [2.425, 2.724, 4.49], [7.642, 9.771, 10.168], [4.0, 9.664, 5.671], [3.326, 0.111, 7.728], [6.901, 1.592, 2.625], [9.036, 0.37, 8.298], [5.731, 6.549, 3.287], [7.49, 1.504, 0.212], [6.823, 3.854, 4.364], [0.949, 1.206, 2.299], [0.773, 4.789, 4.269], [3.71, 7.269, 6.909], [9.009, 0.499, 2.984], [2.453, 7.5, 4.517], [2.552, 3.185, 8.946], [4.866, 4.059, 3.112], [0.883, 9.961, 9.417], [5.533, 2.343, 8.844], [4.929, 5.132, 10.423], [10.445, 3.115, 7.938], [3.741, 2.469, 6.725], [7.913, 2.795, 8.763], [0.154, 7.607, 10.203], [5.05, 2.59, 0.711], [9.549, 5.909, 1.441], [9.288, 3.456, 2.773], [2.259, 5.966, 9.456], [5.086, 10.629, 9.542], [8.045, 5.705, 3.233], [1.794, 8.716, 6.822], [0.024, 4.711, 9.779], [2.75, 6.835, 1.172], [4.823, 8.064, 0.74], [2.173, 10.382, 4.151], [7.099, 6.965, 0.428], [0.692, 6.215, 7.431], [10.262, 8.602, 7.77], [0.745, 6.838, 2.516], [1.361, 4.153, 1.509], [8.389, 5.539, 6.672], [3.773, 5.359, 5.137], [6.218, 9.928, 4.175], [1.792, 4.159, 6.611], [4.141, 0.669, 2.255], [2.856, 0.967, 10.365], [1.364, 1.505, 6.715], [4.92, 1.654, 4.424], [10.306, 1.987, 4.588], [8.444, 2.862, 6.165], [6.145, 9.854, 1.54], [6.42, 10.17, 7.367], [5.567, 7.371, 8.978], [8.561, 3.872, 0.337], [8.103, 8.554, 2.294], [10.475, 6.962, 5.037], [3.29, 8.429, 9.326], [5.964, 8.063, 6.128]], "Si": [[7.034, 6.778, 9.42], [6.386, 5.002, 3.202], [8.581, 4.661, 1.844], [2.253, 2.712, 6.085]], "Ta": [[2.14, 10.305, 6.137], [0.167, 0.162, 3.743], [7.879, 0.069, 1.408], [1.02, 0.381, 0.334], [3.97, 6.69, 10.266], [3.76, 1.688, 8.768]], "Ti": [[4.497, 10.468, 3.988], [7.546, 4.125, 7.277], [5.168, 2.267, 2.433], [6.406, 7.906, 1.848], [9.652, 3.124, 9.656], [7.16, 9.584, 5.658], [1.278, 4.431, 8.432]]}}, "run_times": ["melt and quench on the learned potential PET-MAD-S 1.6 (with VASP's single points, to correct its pressure), 6 runs (99 to 102 atoms): 5,810 to 8,485 s each on 4 vCPUs (AMD EPYC).", "r²SCAN+rVV10 relaxation in VASP, 6 runs (99 to 102 atoms): 417 to 1,725 s each on 16 vCPUs (AMD EPYC, Intel Xeon).", "r²SCAN response to a field in VASP, 4 runs (99 to 102 atoms): 1,470 to 3,064 s each on 16 vCPUs (AMD EPYC, Intel Xeon).", "r²SCAN+rVV10 force constants in VASP, 4 runs (99 to 102 atoms): 633 to 1,014 s each on 16 vCPUs (Intel Xeon).", "r²SCAN+rVV10 elastic constants in VASP, 6 runs (99 to 102 atoms): 1,276 to 3,030 s each on 16 vCPUs (AMD EPYC, Intel Xeon).", "HSE06 levels in VASP, 4 runs (99 to 102 atoms): 196 to 239 s each on 16 vCPUs (AMD EPYC, Intel Xeon).", "r²SCAN optical spectrum in VASP, 4 runs (99 to 102 atoms): 761 to 959 s each on 16 vCPUs (AMD EPYC).", "r²SCAN response to a field in VASP (again, by damped steps, as the Born charges had missed their sum rule) (102 atoms): 4,644 s on 16 vCPUs (AMD EPYC)."]}